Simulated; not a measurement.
{"conductor": "Cu (fcc)", "boundary": "Σ3 (111)[1-10] symmetric tilt boundary (the coherent twin)", "disorientation_deg": 60.0, "guest": "Mg", "series": ["The resistance that guests add to the Σ3 (111)[1-10] symmetric tilt boundary of Cu (fcc)", "The resistance that Mg adds to conductors' grain boundaries"], "method": "Landauer transmission at zero bias between two semi-infinite perfect crystals, from plane-wave PAW DFT in our DFT code, in r²SCAN, PBEsol and LAK (the meta-GGA of Lebeda, Aschebrock and Kümmel), all on one structure. The junction's potential comes from a slab of 69 atoms, with about 15 Å or more of each crystal, k-points that span 38 Å or more, a Gaussian smearing of 0.1 eV and no search for lower electronic states. Each crystal's potential comes from a bulk run of its own. The plane waves fade out smoothly around 450 eV in r²SCAN, 360 eV in PBEsol and 570 eV in LAK. The conductance per area, G, is averaged over the electrons' energies at 300 K, with the atoms at rest, and is summed over 3,920 inequivalent k-points in r²SCAN, which the program refined. With G₁ and G₂ the perfect crystals' ballistic conductances, the specific resistance is 1/G − (1/G₁ + 1/G₂)/2, a formula that takes the arriving electrons' directions to be randomised. 1 fΩ m² is 10⁻¹⁵ Ω m². Those sizes and methods are of the cell with 6.02 guests per nm². The clean boundary has the same cutoffs, in its own repeat.", "structure_found_by": "The clean boundary is flat, ordered and at 0 K. 3,379 trials on interatomic potentials, ranked by the learned potential PET-MAD, proposed its forms. r²SCAN relaxed the best in a periodic bicrystal, whose boundaries are about 12 Å apart, and this is the lowest that ended soundly, or the simplest that ties with it. It was then set between two perfect crystals at r²SCAN's lattice, which were held at the offset of that bicrystal's grains, and r²SCAN relaxed the 19 Å between them again, in a slab with about 7 Å or more of each. At 1.51 guests per nm², a learned potential proposed the guest's sites, r²SCAN relaxed 2 of them, and the lowest sound one was taken. Each denser cell starts from that site in a smaller repeat, with no new search, so it needn't be the lowest form at its coverage, and whether it would form wasn't calculated. Every cell was relaxed as a bicrystal with guests at one of its two boundaries, whose grains could part and slide, and then between perfect crystals as the clean one was. The guests are an ordered array, and not a random one. The dilute guest had no moment over 0.1 μB, so no cell has spin.", "tests": "On 15 ordered grain boundaries in 11 conductors, 25 Å of each crystal in the slab changed the resistance by at most 0.5%. Relaxing a region about 10 Å thicker around each of those boundaries changed its resistance by at most 2%. As a second code, SIESTA with TBtrans repeated 200 of our smaller ordered boundaries in PBEsol, on the same structures and by the same formula. Of those, 95 had a guest, and 183 were drawn at random. It gave no result on 2 more. Our DFT code's whole resistance differed from SIESTA's by a median 1.3%, and by at most 20%. In seven null tests, in which the guest was the host's own atom in a shaken supercell, the resistance came within 1.5% of the clean boundary's, and our margin for a real change is twice that. Without the refined run, what the guests add in the main method moved by a median 0.2% of the clean boundary's resistance, and by at most 3%, in 51 cells of 19 cases. A null test at copper's coherent twin was then 3.6% off, so without that run the margin is 7% at a boundary that reflects under a tenth.", "lab_check": "We found no usable measurement of what a known amount of an impurity adds to a boundary's resistance. On elemental metals' clean boundaries this method missed its lab check, as in earlier studies, since real polycrystals resisted up to several times as much.", "the_dilute_site": {"about": "In r²SCAN, PBEsol and RPBE, on r²SCAN's structures, scaled to each method's lattice, at a fixed length and at 0 K. A negative energy favours the boundary over the guest's lowest site in the bulk. In 20 tests, twice the area moved such an energy by about 0.04 eV on average (3 to 6% of the mean size), and by 0.2 eV at most. The lab check above isn't of these energies.", "sort": "in place of Cu", "distance_from_the_boundary's_plane_A": 0.0, "segregation_energy_eV": {"r²SCAN": 0.0, "PBEsol": 0.0, "RPBE": 0.0}}, "by_coverage": [{"guests_per_nm2": 1.51, "guests'_spacing_along_their_rows_and_between_those_A": [8.8, 7.6], "doubts": ["Some of these results are doubtful; see the notes after them."], "results": {"r²SCAN": {"specific_resistance_fOhm_m2": 0.0311, "conductance_per_fOhm_m2": 1.078, "perfect_crystal's_ballistic_conductance_per_fOhm_m2": 1.12, "percent_of_channels_reflected": 3.35, "program's_estimate_of_the_k_sum's_error_in_the_conductance_percent": 0.7}, "PBEsol": {"specific_resistance_fOhm_m2": 0.0323, "conductance_per_fOhm_m2": 1.076, "perfect_crystal's_ballistic_conductance_per_fOhm_m2": 1.11, "percent_of_channels_reflected": 3.48, "program's_estimate_of_the_k_sum's_error_in_the_conductance_percent": 0.6}, "LAK": {"specific_resistance_fOhm_m2": 0.0302, "conductance_per_fOhm_m2": 1.079, "perfect_crystal's_ballistic_conductance_per_fOhm_m2": 1.12, "percent_of_channels_reflected": 3.26, "program's_estimate_of_the_k_sum's_error_in_the_conductance_percent": 0.5}}, "clean_boundary's_specific_resistance_fOhm_m2": {"r²SCAN": 0.0251, "PBEsol": 0.0267, "LAK": 0.0257}, "added_resistance_fOhm_m2": {"r²SCAN": 0.006, "PBEsol": 0.0057, "LAK": 0.0045}, "added_as_percent_of_the_clean": {"r²SCAN": 24, "PBEsol": 21, "LAK": 18}, "agreement": "All 3 methods with a value have it raise the resistance, by 18% to 24%.", "in_r²SCAN": {"guest's_neighbours_within_1.25_times_its_shortest_bonds_A": {"Cu": [2.58, 2.58, 2.58, 2.58, 2.58, 2.58, 2.59, 2.59, 2.59, 2.59, 2.59, 2.59]}, "widening_over_the_clean_boundary_A": 0.04, "grains'_slide_from_the_start_A": 0.0, "largest_change_in_a_distance_under_3.5_A_from_the_start_A": 0.01, "guest's_Bader_charge_e": 1.59}, "notes_on_the_results": {"doubts": ["In r²SCAN and PBEsol and LAK this cell or the clean one lacks the second, refined self-consistent run, so their difference is less sure."]}}, {"guests_per_nm2": 3.01, "guests'_spacing_along_their_rows_and_between_those_A": [5.1, 6.6], "doubts": ["Some of these results are doubtful; see the notes after them."], "results": {"r²SCAN": {"specific_resistance_fOhm_m2": 0.0421, "conductance_per_fOhm_m2": 1.066, "perfect_crystal's_ballistic_conductance_per_fOhm_m2": 1.12, "percent_of_channels_reflected": 4.49, "program's_estimate_of_the_k_sum's_error_in_the_conductance_percent": 0.2}, "PBEsol": {"specific_resistance_fOhm_m2": 0.0426, "conductance_per_fOhm_m2": 1.064, "perfect_crystal's_ballistic_conductance_per_fOhm_m2": 1.11, "percent_of_channels_reflected": 4.53, "program's_estimate_of_the_k_sum's_error_in_the_conductance_percent": 0.2}, "LAK": {"specific_resistance_fOhm_m2": 0.0416, "conductance_per_fOhm_m2": 1.066, "perfect_crystal's_ballistic_conductance_per_fOhm_m2": 1.12, "percent_of_channels_reflected": 4.43, "program's_estimate_of_the_k_sum's_error_in_the_conductance_percent": 0.2}}, "clean_boundary's_specific_resistance_fOhm_m2": {"r²SCAN": 0.0251, "PBEsol": 0.0267, "LAK": 0.0257}, "added_resistance_fOhm_m2": {"r²SCAN": 0.017, "PBEsol": 0.0159, "LAK": 0.0159}, "added_as_percent_of_the_clean": {"r²SCAN": 68, "PBEsol": 60, "LAK": 62}, "agreement": "All 3 methods with a value have it raise the resistance, by 60% to 68%.", "in_r²SCAN": {"guest's_neighbours_within_1.25_times_its_shortest_bonds_A": {"Cu": [2.53, 2.53, 2.55, 2.55, 2.57, 2.57, 2.6, 2.6, 2.6, 2.6, 2.6, 2.6]}, "widening_over_the_clean_boundary_A": 0.09, "grains'_slide_from_the_start_A": 0.0, "largest_change_in_a_distance_under_3.5_A_from_the_start_A": 0.1, "guest's_Bader_charge_e": 1.58}, "notes_on_the_results": {"doubts": ["In r²SCAN and PBEsol and LAK this cell or the clean one lacks the second, refined self-consistent run, so their difference is less sure."]}}, {"guests_per_nm2": 6.02, "guests'_spacing_along_their_rows_and_between_those_A": [4.4, 3.8], "doubts": ["Some of these results are doubtful; see the notes after them."], "results": {"r²SCAN": {"specific_resistance_fOhm_m2": 0.074, "conductance_per_fOhm_m2": 1.031, "perfect_crystal's_ballistic_conductance_per_fOhm_m2": 1.12, "percent_of_channels_reflected": 7.63, "program's_estimate_of_the_k_sum's_error_in_the_conductance_percent": 0.1}, "PBEsol": {"specific_resistance_fOhm_m2": 0.0722, "conductance_per_fOhm_m2": 1.032, "perfect_crystal's_ballistic_conductance_per_fOhm_m2": 1.11, "percent_of_channels_reflected": 7.45, "program's_estimate_of_the_k_sum's_error_in_the_conductance_percent": 0.1}, "LAK": {"specific_resistance_fOhm_m2": 0.0763, "conductance_per_fOhm_m2": 1.028, "perfect_crystal's_ballistic_conductance_per_fOhm_m2": 1.12, "percent_of_channels_reflected": 7.84, "program's_estimate_of_the_k_sum's_error_in_the_conductance_percent": 0.1}}, "clean_boundary's_specific_resistance_fOhm_m2": {"r²SCAN": 0.0251, "PBEsol": 0.0267, "LAK": 0.0257}, "added_resistance_fOhm_m2": {"r²SCAN": 0.0489, "PBEsol": 0.0455, "LAK": 0.0506}, "added_as_percent_of_the_clean": {"r²SCAN": 195, "PBEsol": 171, "LAK": 197}, "agreement": "All 3 methods with a value have it raise the resistance, by 171% to 197%.", "in_r²SCAN": {"guest's_neighbours_within_1.25_times_its_shortest_bonds_A": {"Cu": [2.53, 2.53, 2.53, 2.53, 2.53, 2.53, 2.61, 2.61, 2.61, 2.61, 2.61, 2.61]}, "widening_over_the_clean_boundary_A": 0.15, "grains'_slide_from_the_start_A": 0.0, "largest_change_in_a_distance_under_3.5_A_from_the_start_A": 0.08, "guest's_Bader_charge_e": 1.58}, "notes_on_the_results": {"doubts": ["In r²SCAN and PBEsol and LAK this cell or the clean one lacks the second, refined self-consistent run, so their difference is less sure."]}}], "the_boundary": {"about": "In r²SCAN, for the clean boundary in the periodic bicrystal. A bond joins atoms within 3.05 Å. An atom is disturbed if its neighbours lie, as a root mean square, over a tenth of the shortest bond from their places in either grain. So small an energy is sensitive to the k-points. ", "lattice_constants_A": [3.576, 3.576, 3.576], "energy_J_m2": 0.024, "excess_volume_A3_per_A2": 0.0, "repeat's_area_A2": 5.5, "the_boundary's_plane_is": "a mirror", "disturbed_atoms_per_nm2": 18.1, "net_bonds_missing_per_nm2": 0.0, "shortest_distances_A": {"bicrystal": {"Cu–Cu": 2.53}, "bulk": {"Cu–Cu": 2.53}}}, "structure_at_6.02_guests_per_nm2": {"guest's_place_among_the_atoms_between_counted_from_0": 12, "repeat_in_the_plane_A": [[3.7926, 2.1896, 0.0], [-3.7926, 2.1896, 0.0]], "lower_crystal": {"fills_the_heights_below_A": 3.09, "vectors_A": [[1.2642, -2.1896, 0.0], [2.5284, 0.0, 0.0], [1.2642, -0.7299, 2.0644]], "atoms_A": [["Cu", -0.011, 2.198, 6.186]]}, "atoms_between_A": [["Cu", -1.275, 2.929, 4.121], ["Cu", 1.252, 2.927, 4.121], ["Cu", -0.013, 0.739, 4.121], ["Cu", -2.541, 2.198, 6.177], ["Cu", -0.013, 2.198, 6.186], ["Cu", 2.516, 2.198, 6.186], ["Cu", 1.251, 1.462, 8.247], ["Cu", -1.283, 1.472, 8.247], ["Cu", -0.008, 3.661, 8.247], ["Cu", -0.037, 0.752, 10.314], ["Cu", 1.25, 2.902, 10.314], ["Cu", -1.255, 2.942, 10.314], ["Mg", -2.543, 2.198, 12.454], ["Cu", -0.014, 2.198, 12.454], ["Cu", 2.514, 2.198, 12.454], ["Cu", 1.25, 2.902, 14.595], ["Cu", -1.256, 2.941, 14.595], ["Cu", -0.037, 0.752, 14.595], ["Cu", -0.008, 3.661, 16.662], ["Cu", 1.25, 1.462, 16.662], ["Cu", -1.284, 1.472, 16.662], ["Cu", -0.013, 2.198, 18.723], ["Cu", 2.515, 2.198, 18.723], ["Cu", -2.542, 2.198, 18.732], ["Cu", -1.276, 2.928, 20.787], ["Cu", -0.013, 0.739, 20.787], ["Cu", 1.251, 2.927, 20.787]], "upper_crystal": {"fills_the_heights_above_A": 21.819, "vectors_A": [[-1.2642, 2.1896, 0.0], [-2.5284, 0.0, 0.0], [-1.2642, 0.7299, 2.0644]], "atoms_A": [["Cu", -0.012, 2.198, 18.722]]}}, "notes_on_the_results": {"doubts": ["In r²SCAN the guest hardly binds to this boundary, if at all, so it wouldn't gather there. Its site lies 0.0 Å from the plane."]}, "run_times": ["r²SCAN relaxation between two leads, in our DFT code, 2 runs (15 to 45 atoms): 8 to 97 s each on 16 vCPUs (AMD EPYC, Intel Xeon 6975P-C).", "r²SCAN relaxation of a bicrystal and its third vector, in our DFT code (144 atoms): 168 s on 32 vCPUs (AMD EPYC 9755).", "r²SCAN relaxation of a bicrystal and its third vector, in our DFT code (144 atoms): 11 s on one H200.", "r²SCAN relaxation between two leads, in our DFT code, 2 runs (90 to 180 atoms): 200 to 276 s each on 32 vCPUs (AMD EPYC, AMD EPYC 9755).", "r²SCAN transmission in our DFT code (276 atoms): 5,471 s on 32 vCPUs (AMD EPYC).", "PBEsol transmission in our DFT code, 2 runs (138 to 276 atoms): 4,993 to 5,744 s each on 32 vCPUs (Intel Xeon).", "LAK transmission in our DFT code, in which at least one calculation stopped for want of memory (276 atoms): 2,505 s on 32 vCPUs (Intel Xeon).", "LAK transmission in our DFT code, 2 runs (138 to 276 atoms): 3,387 to 21,184 s each on 32 vCPUs (AMD EPYC, Intel Xeon).", "r²SCAN transmission in our DFT code, 2 runs (23 to 69 atoms): 49 to 3,611 s each on 16 vCPUs (AMD EPYC, AMD EPYC 9755).", "PBEsol transmission in our DFT code, 2 runs (23 to 69 atoms): 35 to 2,980 s each on 16 vCPUs (AMD EPYC 9755, Intel Xeon).", "LAK transmission in our DFT code, 2 runs (23 to 69 atoms): 79 to 3,373 s each on 16 vCPUs (Intel Xeon, Intel Xeon 6975P-C).", "r²SCAN relaxation of a bicrystal and its third vector, in our DFT code, 4 runs (36 to 72 atoms): 10 to 102 s each on 16 vCPUs (AMD EPYC, Intel Xeon 6975P-C).", "r²SCAN transmission in our DFT code (138 atoms): 283 s on one H100."]}